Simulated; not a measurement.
{"formula": "Mg2Si2AsP3", "space_group": "C2", "property": "self-trapping of a carrier as a small polaron", "of": {"carrier": "hole"}, "method": {"name": "r²SCAN supercell at one k-point, searched from several distortions in PBEsol, with the carrier's self-interaction avoided by taking its energy from an orbital of the distorted, neutral cell and its forces from a run with a twentieth of it", "program": "VASP 6.6.1, with our DFT code for the permittivities", "known_error": "In 34 cases in oxides and halides, of which only three were free holes, it agreed with measurement on whether a carrier traps itself."}, "notes": ["A starting distortion around a single atom was calculated for P and As, and for no other element.", "Only a few of the crystal's bonds and sites were distorted, so a trap elsewhere isn't ruled out.", "The remaining notes are on the crystal's structure and ground state.", "The gap in r²SCAN is typically 20 to 30% too narrow, by our tests."], "values": {"trapping_energy_eV": 0.0}, "structure": {"cell": {"a": 11.771, "b": 5.752, "c": 5.788, "beta": 118.86}, "sites": [["Mg", "4c", 0.129, 0, 0.8723], ["Si", "4c", 0.127, 0.512, 0.3821], ["As", "2a", 0, 0.2937, 0], ["P", "2b", 0, 0.7171, 0.5], ["P", "4c", 0.2502, 0.2594, 0.7063]], "relaxed_in": "r²SCAN", "starting_structure": "a calculated one from the Open Quantum Materials Database"}, "ground_state": {"method": "r²SCAN", "program": "our DFT code", "energy_above_hull_meV_per_atom": 3, "magnetic_order": "none"}, "notes_on_the_results": {"notes": ["The supercell has 48 atoms, and its images lie 10.5 Å apart. In that cell, at one mean-value k-point, away from Γ, VASP relaxed three starting distortions with PBEsol, in which none bound the hole, and then the likeliest of them with r²SCAN. In r²SCAN, at that k-point, the undistorted cell's highest filled orbital is 64% on P, 28% on As and 6% on Mg, counting only what lies within spheres about the atoms.", "No self-trapped hole was found. From the likeliest starting structure it spread too far to count as localised in both functionals, even when the forces that it exerts on the atoms were artificially increased. So the trapping energy is given as 0. A large polaron, wider than the cell, isn't ruled out."]}, "run_times": {"this_property": ["Our DFT code, r²SCAN single point (8 atoms, 60 k-points): 11 s on 4 vCPUs (AMD EPYC).", "Our DFT code, r²SCAN DFPT Γ-point phonons, permittivity and Born charges with their ground state (8 atoms, 96 k-points, further k-points of its own for the field's response): 38 s on 16 vCPUs (AMD EPYC).", "pydefect, finite-size charge corrections: 3 s on 4 vCPUs (AMD EPYC)."]}}